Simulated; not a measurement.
{"film": "amorphous In–Zn oxide (In:Zn = 1:5)", "defect": "one H in an oxygen vacancy", "method": "Plane-wave PAW DFT in VASP 6.6.1, with the potentials In_d, Ga_d_GW, Zn, O and H, at 450 eV, in a periodic amorphous cell of about 72 metal atoms, made self-consistent at the one k-point (¼, ¼, ¼). Each run begins with a rough one in PBEsol, which in a charged cell gives a BRMIX warning, as it starts from neutral atoms. Every run is a single point at a structure that r²SCAN relaxed in our DFT code, in a cell that a learned potential had quenched. A defect's structure is a minimum from a search about one site. It needn't be the lowest there, nor its charge the stable one. The cell has one defect for about 100 O, and a uniform background cancels any charge. Its O are matched to the perfect film's by the least movement, which also names any vacant site, and a distance from the defect is from the nearest of that site and its H. r²SCAN and LAK are meta-GGAs, and HSE06 is a screened hybrid. A shift is a core electron's binding energy, as XPS sees it, less its element's mean in the perfect cell. An initial-state shift has no hole, and is that of the depth of r²SCAN's 1s level, for the metals too. A shift with the hole comes from the cost in total energy of taking an electron from one atom's O 1s, In 3d, Ga 2p or Zn 2p shell and out of the cell, while the valence electrons relax, without spin, and the atoms and the other core electrons are held. That cost less the 1s level's depth is set against its mean over eight O, or two atoms of that metal, drawn at random from the perfect cell, and the difference is added to the initial-state shift. A defect's cell is aligned with the perfect one on the levels of the half of the atoms that lie furthest from the defect. The atoms described are any hydroxyl's O, the nearest metal to any H on metal and, where electrons are trapped, the nearby metal or pair of metals whose spheres gain most s electrons in r²SCAN. Beside an H, those must also match the metals that hold the electrons in our DFT code. If that leaves no O or no metal, the most changed one is added, which is that within 4 Å whose 1s level the defect moves most, up or down. In, Ga and Zn count as bonded to O within 2.65, 2.35 and 2.5 Å, and to H within 2.45, 2.2 and 2.25, and H to O within 1.3.", "film's_making": "The film is modelled by 6 cubic, periodic and stoichiometric cells of 150 atoms, with no surface and no hydrogen of their own. A learned potential cooled each from a melt, at 30 K/ps from 1,900 to 700 K, at no pressure. Most compositions were cooled more slowly, but those like this one then tend to crystallise. 2 more of this film's cells were dropped for beginning to crystallise. r²SCAN relaxed the cells to zero pressure, though a cube keeps a shear stress of about 1 GPa, and aged them: it put a vacancy (neutral, and +2) or a proton at each O, or a hydride beside each metal atom, relaxed, undid that and relaxed again, and kept any form that was over 0.04 eV lower with no O–O or metal–metal bond. A wider search can still find lower ones. A sputtered or ALD film isn't made so, and its structure may differ.", "known_errors": "An initial-state shift can have the wrong sign beside a defect: in our first 450 or so defects, r²SCAN's hole added 0.4 to 1.0 eV at a hydroxyl, and took 0.3 to 1.0 eV from a metal with trapped electrons, 0.2 ± 0.1 from a hydride's metal and 0.1 ± 0.2 from an O beside a vacancy. Beside a charged defect that was alone, with no free carriers, the shifts would be roughly 0.2 eV higher for each positive charge and lower for each negative one, which can be 100% of them, and that isn't added. The few drawn atoms leave the zero of the shifts with a hole unsure by about 0.04 eV, or 8% of a shift of 0.5 eV. In five defects' cells, a cutoff of 600 eV or four k-points moved r²SCAN's shifts by at most 0.01 eV, or 2% of their mean size. Between gases, such shifts were within about 5% of those of PySCF with all electrons, though each metal had only two or three gases. No larger cell was tried, and no second code has repeated a film.", "lab_check": "Against hydroxyls' measured O 1s shifts in eight crystalline hydroxides and oxyhydroxides, r²SCAN's were 14% (0.16 eV) off on average, mostly too small, which passes our bar of 25%. LAK's and HSE06's were 12% off. In amorphous InGaZnO₄, ZnGa₂O₄ and ZnAl₂O₄, seven separations of O 1s from a metal's line, less the same in that metal's own oxide, were 92% (0.23 eV) off in r²SCAN, which misses that bar, though the sources themselves scatter by 0.1 to 0.3 eV. The shifts of metal–metal bonds in GaSe and InSe had the right sign and were 33% too small, but are too few for a test. No shift at a vacancy or a hydride was checked.", "series": "XPS shifts: single H atoms in oxygen vacancies in amorphous In–Zn oxide (In:Zn = 1:5)", "cell": {"name": "cell 2, site 94", "atoms_with_no_defect": "In12 Zn60 O78", "side_Å": 12.24, "film's_density_g/cm³": 5.92}, "charge": "+1", "hydrogen_is": "H on metal", "metals_about_the_vacant_site_in_the_perfect_film": "Zn4", "atoms_within_4_Å_of_the_defect_or_described_below,_by_their_numbers_in_this_cell,_xyz_in_Å": "the vacant site: 0.28 0.08 0.49; H 149: 0.00 0.00 0.00; Zn 39: -0.60 -1.48 0.61; Zn 71: 1.56 0.00 -0.79; Zn 25: -0.91 2.07 0.10; O 124: -0.33 -1.28 2.58; O 118: 0.27 2.62 1.65; O 85: 2.73 -0.97 1.43; O 134: 2.47 1.75 -0.32; O 84: 1.08 0.25 -2.67; Zn 56: 1.56 -0.84 2.93; O 99: -2.35 1.23 1.34; O 101: -2.54 -1.59 0.23; O 126: -1.04 2.26 -1.83; Zn 30: -1.86 -0.06 2.73; O 137: 0.42 -3.08 0.28; O 77: 2.28 -1.83 -1.19; In 8: 2.41 2.30 1.77; In 4: -0.77 0.66 -3.33; Zn 61: 0.05 1.90 3.50; O 108: 1.88 1.10 3.47; Zn 47: 2.53 -2.71 0.59; Zn 58: -2.78 -1.59 -1.87; In 0: 0.72 -3.13 -1.88; Zn 36: -3.73 0.21 0.26; O 83: -2.72 0.18 -2.71; O 140: -1.37 -2.78 -2.46", "atoms": [{"line": "O 1s of atom 84", "is": "the most changed O within 4 Å", "neighbours_(and_how_many_O_each_metal_has)": "Zn at 1.93 Å (4 O), Zn at 1.95 Å (3 O), In at 2.01 Å (5 O)", "from_the_defect_Å": 2.89, "in_the_perfect_film": "Zn at 1.97 Å (4 O), Zn at 1.99 Å (4 O), In at 2.04 Å (5 O), In at 2.35 Å (6 O)", "moved_from_there_Å": 0.71, "initial-state_shift_in_r²SCAN_eV": -0.9, "of_which_the_change_from_the_perfect_film_eV": -0.87, "shift_with_the_hole_eV": {"r²SCAN": -0.84, "LAK": -0.84, "HSE06": -0.88}}, {"line": "Zn 2p of atom 39", "is": "the nearest metal to an H on metal", "neighbours": "O at 1.92, 1.98 and 2.00 Å; H at 1.71 Å; nearest metal Zn at 2.85 Å", "from_the_defect_Å": 1.71, "in_the_perfect_film": "O at 1.90, 1.94, 1.99 and 2.02 Å; nearest metal Zn at 2.70 Å", "moved_from_there_Å": 0.25, "initial-state_shift_in_r²SCAN_eV": 0.33, "of_which_the_change_from_the_perfect_film_eV": 0.58, "shift_with_the_hole_eV": {"r²SCAN": 0.03, "LAK": -0.03, "HSE06": 0.03}}], "other_atoms_within_4_Å": {"columns": "the atom (and its neighbours), its distance from the defect in Å, its initial-state shift in r²SCAN, and the change in that from the perfect film, in eV", "rows": ["Zn 71 (3 O and 1 H, was 4 O) 1.75 0.15 0.15", "Zn 25 (4 O, was 5 O) 2.27 0.12 0.34", "O 124 (Zn4) 2.57 0.27 0.20", "O 118 (InZn3) 2.80 0.17 -0.02", "O 85 (Zn3, was Zn4) 2.82 -0.57 -0.67", "O 134 (InZn3) 2.86 0.28 -0.37", "Zn 56 (4 O) 2.90 -0.18 -0.44", "O 99 (Zn4) 2.97 0.14 0.12", "O 101 (InZn3) 3.01 0.23 0.21", "O 126 (InZn3) 3.09 -0.14 -0.12", "Zn 30 (4 O) 3.11 -0.03 0.01", "O 137 (InZn3) 3.12 -0.35 -0.19", "O 77 (InZn3) 3.15 -0.37 -0.26", "In 8 (5 O) 3.33 0.00 -0.46", "In 4 (5 O) 3.48 -0.75 -0.19", "Zn 61 (4 O) 3.52 0.12 -0.29", "O 108 (InZn3) 3.53 -0.04 -0.67", "Zn 47 (5 O) 3.58 -0.36 -0.07", "Zn 58 (4 O, was 5 O) 3.71 -0.20 0.15", "In 0 (6 O) 3.72 -0.26 -0.32", "Zn 36 (5 O) 3.74 -0.24 -0.05", "O 83 (InZn3) 3.85 -0.57 0.03", "O 140 (InZn3) 3.96 -0.43 -0.18"]}, "initial-state_shifts_in_r²SCAN_of_the_cell's_77_O": {"mean_change_from_the_perfect_film_of_the_13_within_4_Å_eV": -0.21, "greatest_eV": {"here": 0.54, "at_the_same_sites_in_the_perfect_film": 0.79}, "number_over_+0.8_eV": {"here": 0, "at_the_same_sites_in_the_perfect_film": 0}}, "rough_addition_to_the_shifts_beside_the_defect_if_it_were_alone,_with_no_background_or_free_carriers,_as_a_point_charge_in_the_film's_calculated_static_permittivity_eV": 0.23, "mean_seconds_for_one_hole_on_16_vCPUs,_with_the_last_two_starting_from_r²SCAN's_orbitals": {"the start in PBEsol": 176, "r²SCAN": 292, "LAK": 356, "HSE06": 1939}, "run_times": ["r²SCAN ground state, with core levels and field gradients, in VASP, 2 runs (150 atoms): 463 to 487 s each on 16 vCPUs (AMD EPYC, Intel Xeon).", "single points with a core hole in r²SCAN, then LAK, then HSE06, in VASP, 2 runs (150 atoms): 2,584 to 2,944 s each on 16 vCPUs (AMD EPYC, Intel Xeon).", "LAK ground state, with core levels and field gradients, in VASP (150 atoms): 587 s on 16 vCPUs (AMD EPYC).", "HSE06 ground state, with core levels and field gradients, in VASP (150 atoms): 1,934 s on 16 vCPUs (Intel Xeon)."]}